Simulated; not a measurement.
{"formula": "SrMoN3", "space_group": "P1", "property": "point defect", "of": {"defect": "N vacancy", "site": ["N", "1a", 0.6517, 0.3822, 0.6819]}, "method": {"name": "DD-RSH-CAM supercell at one k-point, with the atoms held where r²SCAN left them after a search in PBEsol, and corrected for its size", "program": "VASP 6.6.1, with our DFT code for the band gap and the permittivities, and pydefect 0.10.1 for the correction", "known_error": "Seven anion vacancies' levels were 0.2 eV from measured ones on average."}, "notes": ["VASP then ran DD-RSH-CAM on three of the defect's structures and on the perfect cell, with the atoms held. Those are the states that were stable in r²SCAN or might become so, and the hybrid hasn't tested any other charge. The valence-band top is the perfect cell's highest level, moved by r²SCAN's step from its k-point to the true top, and the gap of 1.6 eV is DD-RSH-CAM's by our DFT code. DD-RSH-CAM's share of exact exchange falls from 100% at short range to 12% at long range, which is the inverse of the crystal's electronic permittivity, and is half way between at 0.4 Å. Where a band edge is made of d levels whose shell isn't full, DD-RSH-CAM's gap can be far too wide: by 1 to 3 eV in the monoxides from MnO to NiO (Liu et al., 2020, J. Phys.: Condens. Matter 32, 015502). In our tests it is 0.7 eV too wide in TiO₂, whose shell is empty, and in LiCoO₂, whose cobalt has no moment, it is 6.5 eV where HSE06 gives 4.2."], "caution": "Some of these results are doubtful; see the notes after them.", "structure": {"cell": {"a": 3.665, "b": 6.319, "c": 6.616, "alpha": 109.94, "beta": 96.42, "gamma": 90.7}, "sites": [["Sr", "1a", 0, 0, 0], ["Sr", "1a", 0.0637, 0.5366, 0.4672], ["Mo", "1a", 0.4763, 0.5125, 0.984], ["Mo", "1a", 0.5392, 0.037, 0.4802], ["N", "1a", 0.0642, 0.1056, 0.4229], ["N", "1a", 0.5127, 0.337, 0.1422], ["N", "1a", 0.5221, 0.8096, 0.1673], ["N", "1a", 0.5531, 0.8701, 0.6455], ["N", "1a", 0.6517, 0.3822, 0.6819], ["N", "1a", 0.9462, 0.4907, 0.8427]], "relaxed_in": "r²SCAN", "starting_structure": "a calculated one from the Alexandria database"}, "values": {"host_band_gap_eV": 1.55, "stable_charges": [2, 1, 0], "transition_levels": [{"charges": "+2/+1", "above_valence_band_eV": 0.84, "below_conduction_band_eV": 0.72}, {"charges": "+1/0", "above_valence_band_eV": 1.01, "below_conduction_band_eV": 0.54}]}, "ground_state": {"method": "r²SCAN", "program": "our DFT code", "energy_above_hull_meV_per_atom": 54, "magnetic_order": "none"}, "notes_on_the_results": {"notes": ["Charges from +3 to −1 were calculated, in a supercell of 60 atoms whose images lie 9.7 Å apart. There, at one mean-value k-point, away from Γ, VASP relaxed nine defect structures with PBEsol, and then, with r²SCAN, the best at each charge that the defect held. A relaxation stops, often at its first step in the second functional, once it is predicted to gain under 4 meV more in the first or 8 meV in the second, and that gain is counted. One that runs out of steps may have up to 50 meV left. The size correction (after Kumagai and Oba) uses a static permittivity of 13 to 22 by axis. Of three sites it is on the one that is lowest at a charge of +1, by 1.47 and 2.13 eV in PBEsol. Its other charges were started only there, and on another site its levels may differ. Of the six sites that N has, only three were calculated.", "As the Fermi level rises through the gap, the defect's charge goes from +2 to +1, then 0. (+2/+1) lies 0.84 eV above the valence-band top and 0.72 eV below the conduction-band bottom. (+1/0) lies 1.01 eV above the valence-band top and 0.54 eV below the conduction-band bottom. No negative state was found to be stable in the gap.", "Counting from the valence-band top, the study from r²SCAN's energies, in HSE06's gap of 1.4 eV, has (+2/+1) at 0.57 eV; (+1/0) not settled. That puts (+2/+1) 0.85 eV below HSE06's conduction-band bottom.", "At a charge of +1, its nearest N (at first 1.41 Å away) moves about 0.05 Å outwards. At a charge of 0, with one unpaired electron and 47% of the atoms' spin on two Mo, its nearest N (at first 1.41 Å away) moves about 0.05 Å outwards. At a charge of +2, with one unpaired electron and 59% of the atoms' spin on two N, its nearest N (at first 1.41 Å away) moves about 0.05 Å outwards.", "At a charge of 0, DD-RSH-CAM leaves a force of 0.8 eV/Å, net of any in the perfect cell, on an atom, so that state might gain up to some tenths of an eV by relaxing. At a charge of 0 the structure wasn't relaxed in the hybrid, and may spread the electron too far in so polar a crystal, so its level may be deeper.", "The charge +1 is stable by only 0.09 eV, which is within this method's error, so it may not be stable at all.", "The remaining notes are on the crystal's structure and ground state.", "Learned potentials relaxed some other structures of this formula and put them higher, and DFT didn't calculate them, so one may still be lower.", "At its size, the gap in r²SCAN is typically 20 to 40% too narrow, by our tests, and can be under half the real one."]}, "run_times": {"this_property": ["Our DFT code, r²SCAN DFPT permittivity and Born charges with their ground state (10 atoms, 180 k-points, further k-points of its own for the field's response): 22 s on 16 vCPUs (AMD EPYC).", "Our DFT code, RPA@r²SCAN dielectric matrix at one q-point with its ground state (10 atoms, 4 k-points, 1,283 empty bands, 150 eV screening cutoff): 26 s on 16 vCPUs (AMD EPYC).", "Our DFT code, DD-RSH-CAM single point (10 atoms, 128 k-points): 2.5 min on 16 vCPUs (Intel Xeon).", "Our DFT code, DD-RSH-CAM's screened stand-in single point with band energies (10 atoms, 128 k-points, bands at 4 k-points): 5.0 min on 16 vCPUs (Intel Xeon).", "Our DFT code, r²SCAN single point (10 atoms, 60 k-points): 8 s on 4 vCPUs (AMD EPYC).", "Our DFT code, HSE06 single point with band energies (10 atoms, 128 k-points, bands at 4 k-points): 2.5 min on 16 vCPUs (AMD EPYC).", "Our DFT code, r²SCAN single point with band energies (10 atoms, 128 k-points, bands at 4 k-points): 14 s on 4 vCPUs (AMD EPYC).", "Our DFT code, r²SCAN DFPT Γ-point phonons, permittivity and Born charges with their ground state (10 atoms, 180 k-points, further k-points of its own for the field's response): 71 s on 16 vCPUs (AMD EPYC).", "pydefect, finite-size charge corrections, 12 runs: 2 to 3 s each on 4 vCPUs, summing to 34 s.", "Its runs, timed or not, include those on the perfect crystal, and the semilocal search for the defect's structures."]}}